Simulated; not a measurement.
{"reaction": "NbPhF4 → NbF4 + Ph", "what": "Loss of Ph from tetrafluoro(phenyl)niobium as a radical, in the gas", "ligands": {"Ph": "phenyl"}, "about": "Each species is calculated as one uncharged molecule in vacuum, in its lowest form found, whatever its form in a real solid, liquid or vapour. Molecules are chosen to fill series, and some have never been made.", "series": ["Loss of X from NbF4X as a radical, in the gas"], "method": {"program": "The DFT code, in Gaussian basis sets, with all electrons and scalar relativity (X2C).", "structures": "Shapes, conformers and spins were searched with the learned potential OrbMol-v2. The lowest few of each spin were then relaxed in PBE0-D3(BJ), which also gave the harmonic vibrations. That used x2c-TZVPPall on C and H, and the energies' basis on other atoms.", "energies": "Single points on those structures, each with a search for lower electronic states, in x2c-TZVPPall (quadruple zeta from K on) with added diffuse functions, and with no counterpoise correction. Open shells are unrestricted, and so is a singlet where that lowers it. Each species has the spin that is lowest in ωB97M-V, which is the main method. ωB97M(2) is a double hybrid. Its second-order term can fail badly for a partly filled d shell, above all in the first row.", "CCSD(T)": "On restricted Hartree–Fock orbitals, in x2c-TZVPPall, plus MP2's change on going to x2c-QZVPPall with added diffuse functions. Hf to Hg instead have cc-pwCVTZ-PP and cc-pwCVQZ-PP, with core potentials. The valence is correlated, with any shells just under it, and the rest is frozen. It isn't extrapolated to a complete basis.", "thermal_terms": "An ideal gas at 1 bar, of rigid rotors with PBE0-D3(BJ)'s unscaled harmonic vibrations. The entropy of modes under about 100 cm⁻¹ is damped by Grimme's formula. Only one conformer counts, so entropies and free energies of floppy molecules are rough. All the methods share these terms, and the spin–orbit shift.", "charges_and_bond_orders": "Intrinsic charges and spin populations come from the DFT code's own form of intrinsic atomic orbitals, and bond orders are Wiberg–Mayer indices in similar orbitals.", "spin_orbit_coupling": "Its shift is that of self-consistent two-component PBE0, in a triple-zeta basis with spin–orbit core potentials on heavy atoms. A light degenerate radical has its first-order lowering instead, and a free F, Cl or Br atom has its hydride's shift plus that lowering (an atom's from the DFT code's built-in PBE atom)."}, "check_against_measurements": "This reaction counts as unchecked, as the check had too few cases like it. On 30 measured transition metals' bond enthalpies (nearly all to F, Cl or methyl, and none of them to Zr or Hf), ωB97M-V is off by a mean of 18 kJ/mol (4.8%), and passes the marks that were set beforehand.", "check_of_the_search": "Of 139 random reactions that were searched again, with 2.5 times the effort and other random starts, 0 of 263 species and 2 of 32 saddles came out over 4 kJ/mol lower. The largest fall in a barrier was 41 kJ/mol (13%). The reaction enthalpies moved by a mean of 0.1 kJ/mol (0.04%). That leaves out 1 whose repeat hadn't ended.", "products_less_reactants": {"enthalpy_at_298_K_kJ_per_mol": {"ωB97M-V": 270.9, "PBE0-D3(BJ)": 267.5, "r²SCAN-D4": 271.9, "ωB97M(2)": 283.6, "CCSD(T)": 282.2}, "agreement": "The 5 values agree on its sign. They span 16 kJ/mol, or 6% of ωB97M-V's.", "its_parts_kJ_per_mol": {"ωB97M-V electronic energy": 280.5, "spin–orbit shift": -0.2, "PBE0-D3(BJ) zero-point energy": -10.2, "heating to 298 K": 0.8}, "PBE0-D3(BJ)_entropy_at_298_K_J_per_mol_K": 189, "ωB97M-V_Gibbs_energy_at_1_bar_kJ_per_mol": {"298 K": 215, "500 K": 175, "700 K": 135}, "D3(BJ)_dispersion's_part_of_PBE0's_value_kJ_per_mol": 14.0}, "the_broken_bond_in_PBE0-D3(BJ)": {"ligand": "Ph", "distances_Å": {"Nb–C": 2.122}, "bond_order": 0.9, "relaxed_force_constant_N_per_m": 224, "ligand's_intrinsic_charge_e": -0.19, "ligand's_Bader_charge_e": -0.3, "electronic_energy_to_part_the_unrelaxed_fragments_kJ_per_mol": 348, "their_relaxation_afterwards_kJ_per_mol": {"the rest": -57, "the ligand": -13}}, "ceilings_on_the_rate": {"method": "A rough ceiling, as no path was searched: the equilibrium constant, times the rate at which the two products would rejoin if every collision of hard spheres 5 Å across did so, and at most kT/h. A barrier to rejoining, a change of spin or the need to line up makes the real rate lower, perhaps by powers of ten. It's the forward rate alone, in the high-pressure limit, so a small molecule at a reactor's pressure can be far slower, and a surface far faster. The rates aren't checked against measurements, and an error of 10 kJ/mol changes one 8-fold at 300 °C. The methods share their entropies, whose error can be tenfold too, and isn't in the spread.", "200 °C": {"log10_of_the_rate_per_s": {"ωB97M-V": -10.1, "PBE0-D3(BJ)": -9.8, "r²SCAN-D4": -10.3, "ωB97M(2)": -11.5, "CCSD(T)": -11.4}, "spread_across_methods_in_powers_of_ten": 1.8, "in_ωB97M-V": {"set_by": "the products' parting", "ΔH_kJ_per_mol": 269, "log10_of_the_prefactor_of_exp(−ΔH/RT)_per_s": 19.5}}, "300 °C": {"log10_of_the_rate_per_s": {"ωB97M-V": -4.9, "PBE0-D3(BJ)": -4.6, "r²SCAN-D4": -5.0, "ωB97M(2)": -6.1, "CCSD(T)": -6.0}, "spread_across_methods_in_powers_of_ten": 1.5, "in_ωB97M-V": {"set_by": "the products' parting", "ΔH_kJ_per_mol": 268, "log10_of_the_prefactor_of_exp(−ΔH/RT)_per_s": 19.5}}, "400 °C": {"log10_of_the_rate_per_s": {"ωB97M-V": -1.3, "PBE0-D3(BJ)": -1.0, "r²SCAN-D4": -1.3, "ωB97M(2)": -2.3, "CCSD(T)": -2.2}, "spread_across_methods_in_powers_of_ten": 1.2, "in_ωB97M-V": {"set_by": "the products' parting", "ΔH_kJ_per_mol": 266, "log10_of_the_prefactor_of_exp(−ΔH/RT)_per_s": 19.4}}}, "species": [{"species": "NbPhF4", "name": "tetrafluoro(phenyl)niobium", "formula": "C6H5F4Nb", "spin": "singlet", "starts_relaxed": {"by the learned potential": 24, "by DFT, until clearly higher": 1}, "in_PBE0-D3(BJ)": {"bonds_to_the_centre": [{"ligand": "Ph", "count": 1, "distances_Å": {"Nb–C": 2.122}, "bond_order": 0.9, "relaxed_force_constant_N_per_m": 224, "ligand's_intrinsic_charge_e": -0.19}, {"ligand": "F", "count": 2, "distances_Å": {"Nb–F": 1.843}, "bond_order": 0.85, "relaxed_force_constant_N_per_m": 444, "ligand's_intrinsic_charge_e": -0.44}, {"ligand": "F", "count": 2, "distances_Å": {"Nb–F": 1.87}, "bond_order": 0.8, "relaxed_force_constant_N_per_m": 409, "ligand's_intrinsic_charge_e": -0.47}], "angles_degrees": {"C–Nb–F": [88, 116], "F–Nb–F": [91, 127, 176]}, "centre's_charge_e": {"intrinsic": 2.02, "Bader": 2.88}, "dipole_moment_D": 3.0, "highest_filled_level_eV": -7.91, "orbital_gap_eV": 4.97, "zero_point_energy_kJ_per_mol": 262.4, "entropy_at_298_K_J_per_mol_K": 435, "strongest_harmonic_infrared_bands_[cm⁻¹,km/mol]": [[292, 51], [682, 275], [702, 196], [724, 277], [1100, 62]], "atoms_Å": "Nb 0.000 0.000 0.000; C 0.583 -1.309 -2.732; C 0.519 -1.471 -4.106; C -0.218 -0.584 -4.877; C -0.893 0.467 -4.274; C -0.833 0.634 -2.900; C -0.093 -0.253 -2.105; H 1.161 -2.008 -2.141; H 1.047 -2.292 -4.575; H -0.267 -0.713 -5.952; H -1.468 1.161 -4.874; H -1.364 1.458 -2.442; F -1.300 -0.856 0.987; F 1.089 -1.518 0.066; F 1.375 1.051 0.636; F -1.098 1.502 -0.193"}}, {"species": "NbF4", "name": "niobium tetrafluoride", "formula": "F4Nb", "spin": "doublet", "⟨S²⟩_in_ωB97M-V": 0.751, "starts_relaxed": {"by the learned potential": 16, "by DFT, until clearly higher": 6}, "in_PBE0-D3(BJ)": {"bonds_to_the_centre": [{"ligand": "F", "count": 4, "distances_Å": {"Nb–F": 1.856}, "bond_order": 0.85, "relaxed_force_constant_N_per_m": 442, "ligand's_intrinsic_charge_e": -0.47}], "angles_degrees": {"F–Nb–F": [100, 130]}, "centre's_charge_e": {"intrinsic": 1.89, "Bader": 2.62}, "centre's_intrinsic_spin_population": 0.93, "dipole_moment_D": 0.0, "highest_filled_level_eV": -6.53, "orbital_gap_eV": 3.97, "zero_point_energy_kJ_per_mol": 21.6, "entropy_at_298_K_J_per_mol_K": 336, "strongest_harmonic_infrared_bands_[cm⁻¹,km/mol]": [[164, 59], [657, 118], [711, 485]], "atoms_Å": "Nb 0.000 0.000 0.000; F 0.040 1.350 -1.274; F -0.853 -0.076 1.647; F 1.773 0.017 0.551; F -0.960 -1.292 -0.924"}}, {"species": "Ph", "name": "phenyl radical", "formula": "C6H5", "smiles": "[c]1ccccc1", "spin": "doublet", "⟨S²⟩_in_ωB97M-V": 0.759}], "run_times": ["search over shapes, conformers and spins, with the learned potential OrbMol-v2, 3 runs (5 to 16 atoms): 16 to 70 s each on 4 vCPUs (AMD EPYC).", "PBE0-D3(BJ) relaxations and vibrations, in the DFT code (16 atoms): 292 s on 8 vCPUs (AMD EPYC).", "single points in four functionals, with PBE0's charges and bond orders, in the DFT code (16 atoms): 191 s on 8 vCPUs (AMD EPYC).", "PBE0-D3(BJ) relaxations and vibrations, in the DFT code, 2 runs (5 to 11 atoms): 28 to 573 s each on 4 vCPUs (AMD EPYC).", "single points in four functionals, with PBE0's charges and bond orders, in the DFT code, 2 runs (5 to 11 atoms): 41 to 49 s each on 4 vCPUs (AMD EPYC).", "PBE0 single points without and with spin–orbit coupling, in the DFT code (16 atoms): 20 s on 8 vCPUs (AMD EPYC).", "CCSD(T) in a triple-zeta basis, and MP2 in a quadruple-zeta one, in the DFT code (16 atoms): 641 s on 32 vCPUs (AMD EPYC).", "PBE0 single points without and with spin–orbit coupling, in the DFT code, 2 runs (5 to 11 atoms): 17 to 21 s each on 4 vCPUs (AMD EPYC).", "CCSD(T) in a triple-zeta basis, and MP2 in a quadruple-zeta one, in the DFT code (5 atoms): 115 s on 8 vCPUs (AMD EPYC).", "CCSD(T) in a triple-zeta basis, and MP2 in a quadruple-zeta one, in the DFT code (11 atoms): 76 s on 16 vCPUs (AMD EPYC).", "PBE0-D3(BJ) single points of the two unrelaxed fragments, in the DFT code (5 atoms): 12 s on 4 vCPUs (AMD EPYC)."]}